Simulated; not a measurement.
{"material": "Hf0.5Zr0.5O2 with Y on 3.12% of the cation sites, Gd on 3.12% of the cation sites and compensating vacancies on 1.56% of the O sites, stress-free", "wanted": "its permittivity, stiffness and piezoelectric constants", "series": ["Hf0.5Zr0.5O2 with 1 X on cation sites, 1 Gd on cation sites and 1 anion vacancy, in a cell of 32 formula units, stress-free: the element X changes", "Fluorite oxides with 1 Y on cation sites, 1 Gd on cation sites and 1 anion vacancy, in a cell of 32 formula units, stress-free: the host changes", "Hf0.5Zr0.5O2 with 1 Y on cation sites, 1 X on cation sites and 1 anion vacancy, in a cell of 32 formula units, stress-free: the element X changes", "Hf0.5Zr0.5O2 with n Y on cation sites, n Gd on cation sites and n anion vacancies, in a cell of 32 formula units, stress-free: the number n changes"], "method": "Plane-wave PAW DFT in our DFT code, at 0 K, in a neutral periodic cell of 32 formula units, Hf15Zr15YGdO63, with a smooth cutoff centred at 570 eV (510 in HSE06). Structures were searched with the learned potential PET-MAD, and relaxed on the forces of r²SCAN+rVV10. The cations are in one fixed quasi-random arrangement. Vacancies and guest anions are on the lowest sites that a search of each stress-free phase found. The search for the tetragonal phase leans against forms in which Hf and Zr lose their eighth bond, so such a form can lie lower. The cell's edges are relaxed and its angles held, but for the monoclinic one. The 4f shell of Gd is held in the core. Values in r²SCAN, PBEsol, LDA and HSE06 are each relaxed again in that functional, on its own lattice. Gaps are between the last filled and the first empty level on four k-points that include Γ, after a search for lower electronic states. Optical permittivities and Born charges are by perturbation theory, on k-points that our DFT code refines. The ions' harmonic response, the stiffness and the Berry phases are by finite differences on the k-point (¼, ¼, ¼), and in HSE06 on those four points.", "definitions": "Permittivities are relative and at fixed strain, stiffnesses are at fixed field, and piezoelectric constants are the proper ones. All are those of one domain, with no part from moving walls, hopping defects or a change of phase. Axes 1, 2 and 3 are x, y and z, which lie along or near each cell's a, b and c. In the polar phase a is the long axis, and c points along the polarisation as counted from the fluorite structure. The tetragonal phase has a cell like the fluorite's, and its fourfold axis is that of its largest shift, which is usually a. d33f is along c, with the plane across it clamped. A mean is a third of the trace. The effective polar frequency is that at which one vibration with all the Born charges' strength would give the ions' part of the permittivity. The shifts are means along axis 3, for a field or a strain along it, and linearity is tested only there. Coordinations are Hoppe's effective ones.", "known_errors": ["Mean errors of r²SCAN+rVV10 against measurements at room temperature, with marks that were set beforehand: monoclinic and polar fluorites' static permittivity, 17% on 4 values (mark 25%); bulk yttria-stabilised zirconia's static permittivity, 21% on 4 values (mark 20%) and 44% on 1 change with doping, which misses; doped tetragonal and cubic films' static permittivity, 41% on 6 values (mark 25%), which misses; yttria-stabilised zirconia's optical permittivity, 9% on 1 value (mark 10%).", "For HfO2 and its alloys alone, the sizes were off by these amounts: static permittivity −31 to +145% (8 values).", "For ZrO2 and its alloys alone, the sizes were off by these amounts: static permittivity −11 to +27% (6 values); optical permittivity +9% (1 value).", "Laboratories differ by up to about half on these permittivities. Stiffnesses, piezoelectric constants, strained films and uncompensated vacancies weren't checked against measurements.", "Against denser k-meshes, in one or two doped cells, the semilocal permittivities, stiffnesses and e33 moved by 0.2% at most, and the shears' e by under 2%, but the one k-point splits tetragonal HfO2's two equal principal values by up to 6%.", "In 16 polar cells VASP, along our DFT code's patterns of shifts, differed on average by 2.9% in the ions' part of ε33, 3.7% in e33 and 0.6% in C33.", "In 3 doped hafnias, the standard deviation between two or three quasi-random arrangements was 0 to 2% in the monoclinic phase's mean static permittivity, 1 to 5% in the polar one's, 18 to 39% in the tetragonal one's and 7 to 43% in e33.", "In 5 doped zirconias, the standard deviation between two or three quasi-random arrangements was 0 to 1% in the monoclinic phase's mean static permittivity, 1 to 10% in the polar one's, 2 to 7% in the tetragonal one's and 3 to 32% in e33."], "phases": {"polar orthorhombic (Pca2₁)": {"mean_static_permittivity": {"r²SCAN+rVV10": 22.9, "r²SCAN": 23.7, "PBEsol": 24.3, "LDA": 22.9, "HSE06": 22.8}, "static_permittivity_11_22_33": {"r²SCAN+rVV10": [20.0, 24.1, 24.8], "r²SCAN": [20.5, 25.1, 25.5], "PBEsol": [21.2, 26.0, 25.7], "LDA": [20.0, 24.4, 24.3], "HSE06": [19.7, 24.0, 24.7]}, "mean_optical_permittivity": {"r²SCAN+rVV10": 4.83, "r²SCAN": 4.8, "PBEsol": 5.25, "LDA": 5.26, "HSE06": 4.49}, "e33_C_per_m2": {"r²SCAN+rVV10": -1.5, "r²SCAN": -1.32, "PBEsol": -1.38, "LDA": -1.58, "HSE06": -1.25}, "e31_C_per_m2": {"r²SCAN+rVV10": -1.34, "r²SCAN": -1.58, "PBEsol": -1.26, "LDA": -0.94, "HSE06": -1.64}, "e32_C_per_m2": {"r²SCAN+rVV10": -1.64, "r²SCAN": -1.6, "PBEsol": -1.53, "LDA": -1.51, "HSE06": -1.52}, "e15_C_per_m2": {"r²SCAN+rVV10": -0.19, "r²SCAN": -0.25, "PBEsol": -0.19, "LDA": -0.11, "HSE06": -0.27}, "e24_C_per_m2": {"r²SCAN+rVV10": 0.64, "r²SCAN": 0.63, "PBEsol": 0.68, "LDA": 0.71, "HSE06": 0.55}, "d33_pm_per_V": {"r²SCAN+rVV10": -2.6, "r²SCAN": -1.8, "PBEsol": -2.4, "LDA": -3.2, "HSE06": -1.6}, "d31_pm_per_V": {"r²SCAN+rVV10": -1.7, "r²SCAN": -2.9, "PBEsol": -1.6, "LDA": -0.1, "HSE06": -3.4}, "d32_pm_per_V": {"r²SCAN+rVV10": -2.8, "r²SCAN": -2.6, "PBEsol": -2.7, "LDA": -2.8, "HSE06": -2.2}, "d15_pm_per_V": {"r²SCAN+rVV10": -2.3, "r²SCAN": -3.3, "PBEsol": -2.5, "LDA": -1.3, "HSE06": -3.6}, "d24_pm_per_V": {"r²SCAN+rVV10": 7.3, "r²SCAN": 7.4, "PBEsol": 8.4, "LDA": 8.3, "HSE06": 6.3}, "d33f_pm_per_V": {"r²SCAN+rVV10": -4.05, "r²SCAN": -3.52, "PBEsol": -3.84, "LDA": -4.26, "HSE06": -3.23}, "C11_C22_C33_GPa": {"r²SCAN+rVV10": [374, 381, 375], "r²SCAN": [353, 381, 379], "PBEsol": [359, 368, 363], "LDA": [394, 386, 375], "HSE06": [347, 392, 390]}, "C23_C13_C12_GPa": {"r²SCAN+rVV10": [125, 115, 148], "r²SCAN": [125, 107, 138], "PBEsol": [124, 115, 145], "LDA": [132, 131, 164], "HSE06": [127, 104, 136]}, "C44_C55_C66_GPa": {"r²SCAN+rVV10": [87, 83, 118], "r²SCAN": [85, 77, 113], "PBEsol": [81, 77, 112], "LDA": [86, 85, 121], "HSE06": [88, 76, 113]}, "Hill_bulk_and_shear_moduli_GPa": {"r²SCAN+rVV10": [211, 105], "r²SCAN": [206, 102], "PBEsol": [206, 99], "LDA": [223, 105], "HSE06": [206, 104]}, "gap_eV": {"r²SCAN+rVV10": 3.77, "r²SCAN": 3.83, "PBEsol": 3.36, "LDA": 3.33, "HSE06": 4.94}, "lattice_constants_A": {"r²SCAN+rVV10": [5.266, 5.055, 5.092], "r²SCAN": [5.281, 5.068, 5.107], "PBEsol": [5.256, 5.05, 5.085], "LDA": [5.21, 5.013, 5.043], "HSE06": [5.271, 5.063, 5.101]}, "what_explains_them_in_r²SCAN+rVV10": {"volume_per_cation_site_A3": 33.88, "density_g_per_cm3": 8.116, "by_element": {"Y": {"coordination": 6.7, "bond_A": 2.266, "bader_charge_e": 2.25, "mean_born_charge_e": 3.99, "shift_against_O_pm_per_MV_per_cm": 0.97, "shift_against_O_pm_per_percent_of_strain": -1.55}, "Hf": {"coordination": 6.7, "bond_A": 2.131, "bader_charge_e": 2.73, "mean_born_charge_e": 5.22, "shift_against_O_pm_per_MV_per_cm": 0.8, "shift_against_O_pm_per_percent_of_strain": -1.08}, "Zr": {"coordination": 6.6, "bond_A": 2.142, "bader_charge_e": 2.69, "mean_born_charge_e": 5.29, "shift_against_O_pm_per_MV_per_cm": 0.85, "shift_against_O_pm_per_percent_of_strain": -1.07}, "Gd": {"coordination": 6.1, "bond_A": 2.291, "bader_charge_e": 2.18, "mean_born_charge_e": 4.02, "shift_against_O_pm_per_MV_per_cm": 1.15, "shift_against_O_pm_per_percent_of_strain": -2.37}, "O": {"coordination": 3.4, "bond_A": 2.14, "bader_charge_e": -1.36, "mean_born_charge_e": -2.63}}, "largest_shear_stress_that_the_held_shape_leaves_GPa": 0.5, "anions'_mean_polar_shift_A": 0.274, "vacancies'_and_guest_anions'_sites": [{"what": "anion vacancy", "bonded_sites": ["Gd", "Hf", "Zr"], "nearest_dopant_A": 2.0}], "effective_polar_frequency_per_cm": 303, "ions'_part_of_the_permittivity_33": {"linear": 20.0, "between fields of ±1 MV/cm": 20.0}, "with_the_ions_clamped": {"e33_C_per_m2": 0.59, "C33_GPa": 428}, "ions'_part_of_e33_C_per_m2": {"linear": -2.09, "between strains of ±0.5%": -2.1}}}, "tetragonal (P4₂/nmc)": {"mean_static_permittivity": {"r²SCAN+rVV10": 47.1, "r²SCAN": 61.0, "PBEsol": 49.6, "LDA": 38.6, "HSE06": 51.7}, "static_permittivity's_principal_values": {"r²SCAN+rVV10": [20.7, 55.1, 65.4], "r²SCAN": [20.6, 71.4, 91.0], "PBEsol": [22.3, 57.4, 69.0], "LDA": [23.1, 42.6, 50.0], "HSE06": [20.8, 61.9, 72.3]}, "mean_optical_permittivity": {"r²SCAN+rVV10": 4.89, "r²SCAN": 4.86, "PBEsol": 5.32, "LDA": 5.35, "HSE06": 4.55}, "Hill_bulk_and_shear_moduli_GPa": {"r²SCAN+rVV10": [199, 71]}, "gap_eV": {"r²SCAN+rVV10": 4.65, "r²SCAN": 4.68, "PBEsol": 4.11, "LDA": 4.06, "HSE06": 5.84}, "lattice_constants_A": {"r²SCAN+rVV10": [5.17, 5.083, 5.093], "r²SCAN": [5.195, 5.095, 5.104], "PBEsol": [5.154, 5.075, 5.085], "LDA": [5.09, 5.034, 5.047], "HSE06": [5.177, 5.086, 5.094]}, "share_of_Hf_and_Zr_with_eight_bonds_of_those_that_vacancies_allow": {"r²SCAN+rVV10": 0.99, "r²SCAN": 0.95, "PBEsol": 0.99, "LDA": 0.99, "HSE06": 0.95}, "what_explains_them_in_r²SCAN+rVV10": {"volume_per_cation_site_A3": 33.45, "density_g_per_cm3": 8.221, "by_element": {"Y": {"coordination": 7.6, "bond_A": 2.308, "bader_charge_e": 2.26, "mean_born_charge_e": 3.97, "shift_against_O_pm_per_MV_per_cm": 1.78}, "Hf": {"coordination": 6.6, "bond_A": 2.137, "bader_charge_e": 2.73, "mean_born_charge_e": 5.28, "shift_against_O_pm_per_MV_per_cm": 2.26}, "Zr": {"coordination": 6.9, "bond_A": 2.162, "bader_charge_e": 2.7, "mean_born_charge_e": 5.39, "shift_against_O_pm_per_MV_per_cm": 2.12}, "Gd": {"coordination": 7.9, "bond_A": 2.347, "bader_charge_e": 2.22, "mean_born_charge_e": 4.06, "shift_against_O_pm_per_MV_per_cm": 1.86}, "O": {"coordination": 3.4, "bond_A": 2.159, "bader_charge_e": -1.36, "mean_born_charge_e": -2.67}}, "largest_shear_stress_that_the_held_shape_leaves_GPa": 0.5, "anions'_mean_tetragonal_shift_along_a_b_c_A": [0.22, 0.01, 0.06], "vacancies'_and_guest_anions'_sites": [{"what": "anion vacancy", "bonded_sites": ["Hf", "Hf", "Zr", "Zr"], "nearest_dopant_A": 4.0}], "effective_polar_frequency_per_cm": 200, "ions'_part_of_the_permittivity_33": {"linear": 53.0, "between fields of ±1 MV/cm": 54.1}}}, "monoclinic (P2₁/c)": {"mean_static_permittivity": {"r²SCAN+rVV10": 18.2, "r²SCAN": 18.6, "PBEsol": 19.1, "LDA": 18.1, "HSE06": 17.9}, "static_permittivity's_principal_values": {"r²SCAN+rVV10": [15.4, 18.8, 20.3], "r²SCAN": [15.8, 19.2, 20.8], "PBEsol": [16.2, 19.7, 21.4], "LDA": [15.3, 18.7, 20.4], "HSE06": [15.5, 18.4, 19.9]}, "mean_optical_permittivity": {"r²SCAN+rVV10": 4.65, "r²SCAN": 4.62, "PBEsol": 5.03, "LDA": 5.05, "HSE06": 4.32}, "Hill_bulk_and_shear_moduli_GPa": {"r²SCAN+rVV10": [189, 92]}, "gap_eV": {"r²SCAN+rVV10": 4.16, "r²SCAN": 4.22, "PBEsol": 3.71, "LDA": 3.66, "HSE06": 5.35}, "lattice_constants_A": {"r²SCAN+rVV10": [5.311, 5.151, 5.211], "r²SCAN": [5.339, 5.171, 5.212], "PBEsol": [5.311, 5.149, 5.201], "LDA": [5.258, 5.105, 5.167], "HSE06": [5.336, 5.173, 5.197]}, "what_explains_them_in_r²SCAN+rVV10": {"angles_deg": [90.0, 90.0, 99.2], "volume_per_cation_site_A3": 35.18, "density_g_per_cm3": 7.818, "by_element": {"Y": {"coordination": 6.8, "bond_A": 2.271, "bader_charge_e": 2.25, "mean_born_charge_e": 3.93, "shift_against_O_pm_per_MV_per_cm": 0.54}, "Hf": {"coordination": 6.6, "bond_A": 2.123, "bader_charge_e": 2.72, "mean_born_charge_e": 5.14, "shift_against_O_pm_per_MV_per_cm": 0.54}, "Zr": {"coordination": 6.6, "bond_A": 2.138, "bader_charge_e": 2.68, "mean_born_charge_e": 5.23, "shift_against_O_pm_per_MV_per_cm": 0.54}, "Gd": {"coordination": 6.7, "bond_A": 2.289, "bader_charge_e": 2.2, "mean_born_charge_e": 3.93, "shift_against_O_pm_per_MV_per_cm": 0.51}, "O": {"coordination": 3.4, "bond_A": 2.137, "bader_charge_e": -1.36, "mean_born_charge_e": -2.59}}, "largest_shear_stress_that_the_held_shape_leaves_GPa": 0.4, "vacancies'_and_guest_anions'_sites": [{"what": "anion vacancy", "bonded_sites": ["Hf", "Hf", "Zr"], "nearest_dopant_A": 3.6}], "effective_polar_frequency_per_cm": 344, "ions'_part_of_the_permittivity_33": {"linear": 14.1, "between fields of ±1 MV/cm": 14.1}}}}, "changes": {"from": "Hf0.5Zr0.5O2, stress-free", "the polar phase's mean static permittivity": {"r²SCAN+rVV10": 0.0, "r²SCAN": 0.1, "PBEsol": 0.1, "LDA": 0.2, "HSE06": 0.1, "methods_agree_on_the_sign": "too close to tell"}, "the polar phase's e33, in C/m²": {"r²SCAN+rVV10": 0.02, "r²SCAN": 0.05, "PBEsol": 0.06, "LDA": 0.03, "HSE06": 0.1, "methods_agree_on_the_sign": "yes"}, "the polar phase's d33 with its plane clamped, in pm/V": {"r²SCAN+rVV10": -0.17, "r²SCAN": -0.04, "PBEsol": -0.02, "LDA": -0.1, "HSE06": 0.09, "methods_agree_on_the_sign": "no"}, "the tetragonal phase's mean static permittivity": {"r²SCAN+rVV10": -13.1, "r²SCAN": -16.3, "PBEsol": -13.8, "LDA": -7.6, "HSE06": -11.2, "methods_agree_on_the_sign": "yes"}, "the monoclinic phase's mean static permittivity": {"r²SCAN+rVV10": -0.3, "r²SCAN": -0.2, "PBEsol": -0.3, "LDA": -0.4, "HSE06": -0.2, "methods_agree_on_the_sign": "too close to tell"}}, "r²SCAN+rVV10_structure_of_the_polar_phase": {"cell_A": [[10.531, 0.0, 0.0], [0.0, 10.11, 0.0], [0.0, 0.0, 10.184]], "fractional_positions": {"Y": "0.9881 0.9947 0.9970", "Hf": "0.9846 0.9901 0.5013; 0.0194 0.7586 0.2498; 0.9847 0.4904 0.4964; 0.0147 0.2589 0.7497; 0.7357 0.7597 0.4968; 0.7343 0.2559 0.4985; 0.4983 0.7631 0.7405; 0.5145 0.7583 0.2484; 0.4857 0.4897 0.0038; 0.4866 0.4877 0.5037; 0.5153 0.2556 0.7513; 0.2664 0.9909 0.2482; 0.2353 0.7571 0.9999; 0.2329 0.7581 0.4975; 0.2332 0.2611 0.0033", "Zr": "0.0182 0.7558 0.7487; 0.9861 0.4905 0.0002; 0.0174 0.2592 0.2501; 0.7654 0.9878 0.7463; 0.7680 0.9944 0.2552; 0.7403 0.7674 0.0182; 0.7660 0.4915 0.2508; 0.7351 0.2578 0.0018; 0.4841 0.9918 0.9974; 0.4837 0.9935 0.4973; 0.5153 0.2588 0.2504; 0.2597 0.9929 0.7504; 0.2674 0.4882 0.7504; 0.2680 0.4922 0.2522; 0.2336 0.2567 0.5001", "Gd": "0.7621 0.4918 0.7443", "O": "0.8578 0.8469 0.8721; 0.8834 0.8514 0.6235; 0.8694 0.8548 0.3775; 0.8801 0.8506 0.1333; 0.9374 0.5933 0.8224; 0.8246 0.5934 0.5522; 0.9380 0.5875 0.3115; 0.8116 0.5868 0.0578; 0.8729 0.3441 0.8773; 0.8848 0.3522 0.6208; 0.8654 0.3557 0.3753; 0.8841 0.3597 0.1271; 0.9300 0.0868 0.8008; 0.8128 0.0835 0.5618; 0.9359 0.0901 0.3226; 0.8119 0.0939 0.0792; 0.6146 0.8583 0.8734; 0.6287 0.8884 0.6245; 0.6149 0.8906 0.3755; 0.6319 0.8998 0.1276; 0.5848 0.6446 0.5952; 0.6851 0.6633 0.3180; 0.5715 0.6571 0.0728; 0.6115 0.3873 0.8786; 0.6271 0.3800 0.6195; 0.6178 0.3960 0.3750; 0.6332 0.3935 0.1263; 0.6772 0.1481 0.8265; 0.5674 0.1532 0.5735; 0.6812 0.1601 0.3233; 0.5627 0.1597 0.0709; 0.3624 0.8554 0.8714; 0.3787 0.8565 0.6190; 0.3647 0.8544 0.3706; 0.3869 0.8552 0.1212; 0.4510 0.5907 0.8255; 0.3277 0.5963 0.5759; 0.4374 0.5928 0.3275; 0.3216 0.5920 0.0727; 0.3667 0.3554 0.8756; 0.3844 0.3544 0.6260; 0.3689 0.3576 0.3776; 0.3830 0.3554 0.1260; 0.4327 0.0854 0.8169; 0.3158 0.0903 0.5702; 0.4334 0.0894 0.3190; 0.3168 0.0885 0.0680; 0.1205 0.8849 0.8695; 0.1331 0.8933 0.6208; 0.1166 0.8947 0.3749; 0.1409 0.8876 0.1284; 0.1906 0.6547 0.8217; 0.0732 0.6554 0.5691; 0.1849 0.6593 0.3220; 0.0670 0.6614 0.0692; 0.1185 0.3927 0.8755; 0.1342 0.3939 0.6260; 0.1181 0.3942 0.3754; 0.1369 0.4011 0.1260; 0.1791 0.1573 0.8263; 0.0668 0.1587 0.5699; 0.1863 0.1590 0.3202; 0.0716 0.1717 0.0760"}}, "run_times": ["one phase's search with PET-MAD, and its r²SCAN+rVV10 relaxations in our DFT code, 6 runs (95 atoms): 702 to 5,162 s each on 8 vCPUs (AMD EPYC, Intel Xeon).", "r²SCAN+rVV10 relaxations and responses to fields and strains, for 3 phases, in our DFT code (95 atoms): 10,312 s on 8 vCPUs (Intel Xeon).", "the phases relaxed again in r²SCAN, in our DFT code, with steps from PET-MAD (95 atoms): 210 s on 8 vCPUs (AMD EPYC).", "r²SCAN relaxations and responses to fields and strains, for 3 phases, in our DFT code (95 atoms): 4,696 s on 8 vCPUs (Intel Xeon).", "the phases relaxed again in PBEsol, in our DFT code, with steps from PET-MAD (95 atoms): 400 s on 8 vCPUs (Intel Xeon).", "PBEsol relaxations and responses to fields and strains, for 3 phases, in our DFT code (95 atoms): 4,818 s on 8 vCPUs (Intel Xeon).", "the phases relaxed again in LDA, in our DFT code, with steps from PET-MAD (95 atoms): 185 s on 8 vCPUs (AMD EPYC).", "LDA relaxations and responses to fields and strains, for 3 phases, in our DFT code (95 atoms): 2,383 s on 8 vCPUs (AMD EPYC).", "HSE06 relaxations and responses to fields and strains, for 3 phases, in our DFT code (95 atoms): 35,672 s on 16 vCPUs (Intel Xeon)."]}